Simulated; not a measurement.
{"formula": "Sr2ZnSn2OS6", "space_group": "P-42_1m", "property": "relaxed structure and ground state", "method": {"name": "BLYP", "program": "dft", "in_general": "The crystal is relaxed with density functional theory in a plane-wave PAW code, using BLYP, a GGA functional, with spin. DFT starts from a learned potential's guess (PET-MAD or PET-OMat) where that lies near the starting structure, and from the starting structure too where the guess goes far. A few collinear magnetic orders are tried wherever a moment survives, and the relaxation keeps the starting symmetry unless such an order lowers it. All this is at 0 K, for perfectly ordered crystals, without zero-point energy, spin–orbit coupling, a Hubbard U or long-range dispersion forces."}, "structure": {"cell": {"a": 9.946, "c": 6.549}, "sites": [["Sr", "4e", 0.1573, 0.6573, 0.4894], ["Zn", "2a", 0, 0, 0], ["Sn", "4e", 0.3677, 0.8677, 0.9352], ["O", "2c", 0, 0.5, 0.2065], ["S", "4e", 0.367, 0.867, 0.2998], ["S", "8f", 0.063, 0.1657, 0.2455]], "relaxed_in": "BLYP", "starting_structure": "a measured one from the Crystallography Open Database", "before_relaxation": {"space_group": "P-42_1m", "cell": {"a": 9.664, "c": 6.33}, "sites": [["Sr", "4e", 0.1571, 0.6571, 0.4916], ["Zn", "2a", 0, 0, 0], ["Sn", "4e", 0.3664, 0.8664, 0.9294], ["O", "2c", 0, 0.5, 0.2106], ["S", "4e", 0.366, 0.866, 0.296], ["S", "8f", 0.0637, 0.1642, 0.2521]]}}, "values": {"volume_Å3_per_atom": 26.99, "density_g_per_cm3": 3.52, "formation_energy_eV_per_atom": -1.265, "band_gap_eV": 1.69, "least_direct_gap_eV": 1.74, "magnetic_order": "none"}, "measured": ["The calculation began from the structure of COD 1566786 (Cheng et al., Chemical Science, 2022, doi:10.1039/D2SC00099G)."], "notes_on_the_results": {"notes": ["Relaxed Sr₂ZnSn₂OS₆: space group P-42_1m, 24 atoms in the primitive cell, 26.99 Å³ per atom, 3.52 g/cm³", "Neighbours: Sr has 1 O at 2.89 Å and 7 S at 3.20 to 3.28 Å. Zn has 4 S at 2.39 Å [ZnS₄ tetrahedron, angles 95 to 117°]. Sn has 1 O at 2.08 Å and 3 S (1 at 2.39 and 2 at 2.43 Å) [SnOS₃ tetrahedron, angles 97 to 119°]. O has 2 Sn at 2.08 Å (127° apart) and 2 Sr at 2.89 Å. S1 has 1 Sn at 2.39 Å and 3 Sr (1 at 3.20 and 2 at 3.21 Å). S2 has 1 Zn at 2.39 Å, 1 Sn at 2.43 Å (Zn–S–Sn 109°) and 2 Sr at 3.23 and 3.28 Å. The shortest Sn–Sn distance is 3.72 Å and Zn–Sn 3.91 Å.", "Formation energy: −1.265 eV per atom, from fcc Sr (space group Fm-3m), hcp Zn (space group P6_3/mmc), grey Sn (space group Fd-3m), O₂ molecules and orthorhombic S₈ (space group Fddd).", "Magnetism: no moments survive from a start with parallel spins.", "Band gap (BLYP): 1.69 eV, indirect, from M to Γ. The least direct gap is 1.74 eV, at Γ."]}, "run_times": {"this_calculation": ["The learned potential PET-MAD, first guess at the structure, which DFT may not use (24 atoms): 14 s on 4 vCPUs (AMD EPYC).", "BLYP single point, 2 runs (24 atoms): 19 s (16 k-points, spin-polarised) and 29 s (72 k-points) on 4 vCPUs (AMD EPYC).", "BLYP relaxation (24 atoms, 16 k-points, 7 steps): 27 s on 4 vCPUs (AMD EPYC).", "BLYP single point with band energies (24 atoms, 16 k-points, bands at 37 k-points): 27 s on 16 vCPUs (Intel Xeon).", "BLYP single point with band energies (24 atoms, 16 k-points, bands at 13 k-points): 23 s on 4 vCPUs (AMD EPYC).", "Together these used 15 vCPU-minutes."]}}